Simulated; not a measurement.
{"formula": "SnIrS4", "space_group": "C2/m", "property": "band gap", "method": {"name": "HSE06, without phonons or spin–orbit coupling", "program": "dft", "known_error": "In our tests HSE06 left no gap in two magnets that are measured to have one of about 1 eV or more."}, "notes": ["The calculation keeps the crystal's symmetry, so it could miss a gap that needs orbitals or charges to order, or atoms to pair.", "An atomic sphere holds only a third to three quarters of a 4d or 5d ion's spin."], "caution": "Some of these results are doubtful; see the notes after them.", "structure": {"cell": {"a": 11.03, "b": 3.579, "c": 6.31, "beta": 101.22}, "sites": [["Sn", "2a", 0, 0, 0], ["Ir", "2d", 0, 0.5, 0.5], ["S", "4i", 0.1174, 0, 0.3923], ["S", "4i", 0.3732, 0, 0.1543]], "relaxed_in": "r²SCAN+rVV10", "starting_structure": "a calculated one from the Alexandria database"}, "values": {"band_gap_eV": 0.0, "sizes_of_the_largest_moments_within_atomic_spheres_μB": {"Ir": 0.23, "S": 0.11}}, "ground_state": {"method": "r²SCAN+rVV10", "program": "dft", "energy_above_hull_meV_per_atom": 92, "band_gap_eV": 0.0, "band_gap_with_spin_orbit_eV": 0.0, "magnetic_order": "ferromagnetic", "kind_of_order_is_decided_in_this_method": false}, "notes_on_the_results": {"notes": ["Neither spin has a gap at the Fermi level in HSE06.", "HSE06's run for the gap ends with other moments than the ground state's: the net moment per formula unit goes from 0.27 to 0.84 μB.", "The remaining notes are on the crystal's structure and ground state.", "DFT often gives a metal weak moments that the real one lacks, so this one's may not be real.", "The moments vanish in a run with spin–orbit coupling, so the magnetic order that is given may exist only without it."]}, "run_times": {"this_property": ["HSE06 single point with band energies (6 atoms, 128 k-points, bands at 11 k-points, spin-polarised): 34 s on 16 vCPUs (AMD EPYC).", "PBEsol+U single point (6 atoms, 30 k-points, spin-polarised): 7 s on 4 vCPUs (AMD EPYC).", "HSE06 single point (6 atoms, 128 k-points, spin-polarised): 52 s on 16 vCPUs (AMD EPYC).", "Together these used 23 vCPU-minutes."]}}